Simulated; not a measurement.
{"series": "Rh(acac)(cod)* → Rh(cyclo[CCH2CH2CHCHCH2CH2CH])(acac)* + H* (acac is acetylacetonate, C5H7O2) (cod is 1,5-cyclooctadiene, C8H12) on Rh(211)", "what_changes": "the layer that covers the face", "about": "These values are gathered from the members' own records, and the series may have further members that aren't given here. A pair of members is compared in the methods that have both. The methods disagree on it if two put it in opposite orders, each by more than any stated margin, and it's otherwise too close to tell if one is within that margin. Signs are counted likewise. A percentage is null where the mean size is within the margin. Agreement between methods doesn't show that they're right.", "quantities": [{"quantity": "the top above the free molecule, in eV", "methods_and_checks": ["Plane-wave PAW DFT. rev-vdW-DF2 made the structures and vibrations, from starts that learned potentials proposed, and r²SCAN+rVV10, optB88-vdW and RPBE are single points on those structures. optB88-vdW is close kin to rev-vdW-DF2, so their agreement shows little. RPBE has no dispersion, so it binds large fragments too weakly, to the slab and to each other. A star marks what is adsorbed. Energies are electronic, with no zero-point energy unless they say so. PET-MAD ran with D3 dispersion. A covered cell keeps its whole layer, and no barrier to getting through that is counted. Against 15 barriers of small molecules on Ru, Rh, Ir and NiAl, derived from measurements (three are those of functionals that match molecular beams, one of them RPBE), the mean absolute error was 0.41 eV (46% of the mean size) in rev-vdW-DF2, 0.50 (55%) in r²SCAN+rVV10, 0.35 (39%) in optB88-vdW and 0.16 (18%) in RPBE. On average rev-vdW-DF2 put the 7 from the gas 0.56 eV (77%) too low, the 5 splittings on the surface 0.29 eV (31%) too low and the 3 recombinations 0.28 eV (22%) too high. In rev-vdW-DF2, 29 differences between them of over 0.2 eV (0.87 on average) were 58% off, and 86% had the right sign. So rev-vdW-DF2 missed our pass mark (0.2 eV and 25%, with differences under 50% off and 85% right in sign). RPBE met it. Trends between faces are barely tested. No measured case had a halogen, a precursor or a large ligand, or was on Mo or a silicide. That check is of clean faces. Among spectators only two values were checked, water's binding among O on Ru and CO's barrier to burning among O on Rh (with 0.44 of a layer, against the measured 0.5), and the mean absolute error was 0.18 eV (20% of the mean size) in rev-vdW-DF2, 0.33 (37%) in r²SCAN+rVV10, 0.18 (21%) in optB88-vdW and 0.27 (30%) in RPBE. These are too few for a pass."], "members": [{"member": "none", "rev-vdW-DF2": -3.24, "r²SCAN+rVV10": -3.96, "optB88-vdW": -3.19, "RPBE": 0.12}, {"member": "acac*, 2 in the cell, or 1.1 a nm² (acac is acetylacetonate, C5H7O2)", "note": "Its own record lists doubts.", "rev-vdW-DF2": -3.2, "r²SCAN+rVV10": -3.89, "optB88-vdW": -3.26, "RPBE": 0.65}, {"member": "Si*, 8 in the cell, or 4.5 a nm²", "note": "Its own record lists doubts.", "rev-vdW-DF2": -2.64, "r²SCAN+rVV10": -3.38, "optB88-vdW": -2.49, "RPBE": 0.93}, {"member": "Al*, 10 in the cell, or 5.6 a nm²", "note": "Its own record lists doubts.", "rev-vdW-DF2": -2.55, "r²SCAN+rVV10": -3.05, "optB88-vdW": -2.63, "RPBE": 0.12}, {"member": "CH3*, 10 in the cell, or 5.6 a nm²", "note": "Its own record lists doubts.", "rev-vdW-DF2": -0.58, "r²SCAN+rVV10": -1.22, "optB88-vdW": -0.71, "RPBE": 3.81}, {"member": "CO*, 13 in the cell, or 7.3 a nm²", "rev-vdW-DF2": -1.25, "r²SCAN+rVV10": -1.95, "optB88-vdW": -1.29, "RPBE": 3.26}, {"member": "NH*, 14 in the cell, or 7.9 a nm²", "note": "Its own record lists doubts. ", "rev-vdW-DF2": -0.04, "r²SCAN+rVV10": -0.54, "optB88-vdW": -0.23, "RPBE": 2.55}, {"member": "O*, 14 in the cell, or 7.9 a nm²", "note": "Its own record lists doubts.", "rev-vdW-DF2": -0.63, "r²SCAN+rVV10": -1.12, "optB88-vdW": -0.92, "RPBE": 1.87}, {"member": "B*, 20 in the cell, or 11.2 a nm²", "note": "Its own record lists doubts.", "rev-vdW-DF2": -2.46, "r²SCAN+rVV10": -3.08, "optB88-vdW": -2.36, "RPBE": 1.16}, {"member": "H*, 20 in the cell, or 11.2 a nm²", "note": "Its own record lists doubts.", "rev-vdW-DF2": -2.04, "r²SCAN+rVV10": -2.78, "optB88-vdW": -1.96, "RPBE": 1.12}], "agreement": {"margin": 0.05, "all methods but RPBE": {"on_each_member's_sign": {"agree": 9, "disagree": 0, "too_close_to_tell": 1}, "on_each_pair's_order": {"agree": 41, "disagree": 3, "too_close_to_tell": 1}}, "all methods": {"on_each_member's_sign": {"agree": 0, "disagree": 10}, "on_each_pair's_order": {"agree": 35, "disagree": 7, "too_close_to_tell": 3}}, "r²SCAN+rVV10 against rev-vdW-DF2": {"on_each_member's_sign": {"agree": 9, "disagree": 0, "too_close_to_tell": 1}, "on_each_pair's_order": {"agree": 42, "disagree": 0, "too_close_to_tell": 3}, "mean_difference": -0.634, "mean_absolute_difference_as_percent_of_the_mean_size": 34.0, "mean_absolute_difference_in_changes_between_members_as_percent_of_their_mean_size": 8.6}, "optB88-vdW against rev-vdW-DF2": {"on_each_member's_sign": {"agree": 9, "disagree": 0, "too_close_to_tell": 1}, "on_each_pair's_order": {"agree": 42, "disagree": 1, "too_close_to_tell": 2}, "mean_difference": -0.041, "mean_absolute_difference_as_percent_of_the_mean_size": 6.3, "mean_absolute_difference_in_changes_between_members_as_percent_of_their_mean_size": 12.1}, "RPBE against rev-vdW-DF2": {"on_each_member's_sign": {"agree": 0, "disagree": 9, "too_close_to_tell": 1}, "on_each_pair's_order": {"agree": 36, "disagree": 5, "too_close_to_tell": 4}, "mean_difference": 3.42, "mean_absolute_difference_as_percent_of_the_mean_size": 183.7, "mean_absolute_difference_in_changes_between_members_as_percent_of_their_mean_size": 62.1}}}]}